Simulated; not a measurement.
{"formula": "Ca6As2PI3", "space_group": "C2/m", "property": "electric field gradients and quadrupole couplings", "method": {"name": "r²SCAN+rVV10", "program": "dft", "known_error": "In our tests on 74 crystals, 83 quadrupole couplings of various elements lay typically 10% from the measured ones, and within 25% four times in five, though small ones can be far off."}, "notes": ["The gradients are for atoms at rest. Vzz is the tensor's principal value of largest size. A coupling is the size of eQVzz/h, for the isotope's tabulated quadrupole moment Q (Stone, IAEA, INDC(NDS)-0833, 2021). A site's number counts its element's sites in the structure's order.", "Spin–orbit coupling is left out, which can move the gradients at and beside I. In our tests it moved some heavy elements' by next to nothing, and Bi's in Bi₂Se₃ by over half.", "The remaining notes are on the crystal's structure and ground state.", "The gap in r²SCAN+rVV10 is typically 20 to 30% too narrow, by our tests."], "values": {"sites": {"Ca1": {"Vzz_1e21_V_per_m2": 1.67, "asymmetry": 0.09, "isotope": "43Ca", "quadrupole_coupling_size_MHz": 1.65, "highest_NQR_line_MHz": 0.353}, "Ca2": {"Vzz_1e21_V_per_m2": 1.68, "asymmetry": 0.09, "isotope": "43Ca", "quadrupole_coupling_size_MHz": 1.66, "highest_NQR_line_MHz": 0.355}, "As": {"Vzz_1e21_V_per_m2": 3.08, "asymmetry": 0.0, "isotope": "75As", "quadrupole_coupling_size_MHz": 23.1, "highest_NQR_line_MHz": 11.6}, "P": {"Vzz_1e21_V_per_m2": 1.33, "asymmetry": 0.01}, "I1": {"Vzz_1e21_V_per_m2": 3.06, "asymmetry": 0.27, "Vzz_axis": "at 42° to its shortest bond (to Ca)", "isotope": "127I", "quadrupole_coupling_size_MHz": 50.9, "highest_NQR_line_MHz": 15.1}, "I2": {"Vzz_1e21_V_per_m2": 2.87, "asymmetry": 0.18, "Vzz_axis": "at 42° to its shortest bond (to Ca)", "isotope": "127I", "quadrupole_coupling_size_MHz": 47.8, "highest_NQR_line_MHz": 14.2}}}, "structure": {"cell": {"a": 7.509, "b": 13.003, "c": 7.792, "beta": 108.72}, "sites": [["Ca", "4i", 0.2639, 0, 0.8063], ["Ca", "8j", 0.2287, 0.1642, 0.1935], ["As", "4g", 0, 0.3333, 0], ["P", "2a", 0, 0, 0], ["I", "2d", 0, 0.5, 0.5], ["I", "4h", 0, 0.1668, 0.5]], "relaxed_in": "r²SCAN+rVV10", "starting_structure": "a calculated one from the Alexandria database"}, "ground_state": {"method": "r²SCAN+rVV10", "program": "dft", "energy_above_hull_meV_per_atom": 0, "magnetic_order": "none"}, "notes_on_the_results": {"notes": ["By Löwdin's projections, I1's p orbital along the axis of Vzz holds 1.78 electrons, and the two across it 1.82 each on average; I2's p orbital along the axis of Vzz holds 1.78 electrons, and the two across it 1.82 each on average. These counts move charge from anions to cations, so they compare only between sites with like neighbours, and to about 0.03 electron. In our tests an imbalance of under 0.2 electron followed the gradient poorly."]}, "run_times": {"this_property": ["r²SCAN+rVV10 single point with electric field gradients (12 atoms, 5×5×5 k-mesh): 18 s on 16 vCPUs (Intel Xeon).", "r²SCAN+rVV10 single point (12 atoms, 5×5×5 k-mesh): 11 s on 16 vCPUs (AMD EPYC).", "Together these used 7.7 vCPU-minutes."]}}